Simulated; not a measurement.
{"formula": "Ag3ReBr7", "space_group": "Cm", "property": "effective masses", "method": {"name": "r²SCAN+rVV10 without spin–orbit coupling or phonons, as the bare bands' conductivity masses, averaged over each edge's carriers at 300 K", "program": "The DFT code and BoltzTraP2 26.3.1", "known_error": "We have no test on magnets or on bands as narrow as its holes', whose masses depend strongly on the functional, and whose real carriers often hop as small polarons."}, "notes": ["A carrier's mass is the harmonic mean over directions.", "The distance to the next band is the least at one k-point, among the states within 0.1 eV of the edge.", "The masses are averaged over magnetic domains.", "Spin–orbit coupling on its heavy atoms can change the masses markedly.", "The moments are held in their order, which a real crystal may have lost at 300 K. Another order, even of nearly the same energy, can halve or double a heavy mass.", "The remaining notes are on the crystal's structure and ground state.", "A non-collinear magnetic order, of which none was calculated, may be lower.", "Without a U, the gap in r²SCAN+rVV10 of a compound with moments on an open d shell can be several times too narrow.", "With spin–orbit coupling a gap in r²SCAN+rVV10 is usually too narrow, so it needn't be nearer the real one than the gap without.", "The magnetic orders were compared without spin–orbit coupling, which is strong on Re, and can change which is lowest.", "r²SCAN+rVV10 can choose the wrong magnetic order, or give one to a crystal that really has none."], "caution": "The crystal's structure or ground state is in some doubt; see the notes after the results.", "structure": {"cell": {"a": 12.632, "b": 7.53, "c": 7.374, "beta": 117.53}, "sites": [["Ag", "2a", 0, 0, 0], ["Ag", "4b", 0.2424, 0.2001, 0.5349], ["Re", "2a", 0.6223, 0, 0.9697], ["Br", "2a", 0.5174, 0, 0.1764], ["Br", "2a", 0.7356, 0, 0.7502], ["Br", "2a", 1.0534, 0, 0.3848], ["Br", "4b", 0.26, 0.2587, 0.1731], ["Br", "4b", 0.4833, 0.2354, 0.7298]], "relaxed_in": "r²SCAN+rVV10", "starting_structure": "a calculated one from the Alexandria database"}, "values": {"electron_mass_mₑ": 2.5, "electron_masses_by_direction_mₑ": {"at 8° from a": 1.4, "along b": 3.4, "at 8° from the normal to the ab plane": 5.9}, "electron_density_of_states_mass_mₑ": 3.1, "effective_density_of_conduction_states_at_300_K_per_cm3": 1.4e+20, "distance_to_the_next_conduction_band_of_its_spin_eV": 0.05, "hole_mass_mₑ": 3.6, "hole_masses_by_direction_mₑ": {"along b": 2.9, "at 3° from [10−1]": 3.2, "at 25° from the normal to the ab plane": 5.3}, "hole_density_of_states_mass_mₑ": 5.0, "effective_density_of_valence_states_at_300_K_per_cm3": 2.8e+20, "distance_to_the_next_valence_band_of_its_spin_eV": 0.09}, "ground_state": {"method": "r²SCAN+rVV10", "program": "dft", "energy_above_hull_meV_per_atom": 55, "magnetic_order": "antiferromagnetic"}, "notes_on_the_results": {"notes": ["The magnetic cell is twice as large as the crystal's primitive cell. That folds the bands, so the next band can be the same one, brought from another wavevector.", "The remaining notes are on the crystal's structure and ground state.", "The crystal's relaxation moved far from the starting structure.", "The crystal's strongest bonds, judged by their lengths, formed layers before its relaxation, and now form a three-dimensional network."]}, "run_times": {"this_property": ["r²SCAN+rVV10 single point with band energies, 9 runs (22 atoms, 108 k-points, spin-polarised): from 98 s (bands at 264 k-points) to 5.0 min (bands at 160 k-points) on 16 vCPUs, summing to 29 min.", "BoltzTraP2, band interpolation and Boltzmann transport (22 atoms, 16 bands, 574 irreducible k-points): 6 s on 4 vCPUs (Intel Xeon).", "Together these used 7.8 vCPU-hours."]}}